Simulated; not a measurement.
{"formula": "KYO2", "space_group": "R-3m", "property": "orbital make-up of the electronic states", "method": {"name": "r²SCAN, with Löwdin's projections of the states", "program": "our DFT code", "known_error": "In our tests on 61 crystals, our DFT code and VASP agreed within 0.05 eV on a centre and 1 point on a share nine times in ten, but another choice of orbitals often changes a share by 10 to 60% of itself, and typically moves a centre by 0.1 eV, or by 0.3 for an early metal's d and 0.7 for a metal's p."}, "notes": ["Our DFT code projects the states on free atoms' orbitals, made orthogonal by Löwdin's method, and our own script averages over energy, so counts and shares are approximate.", "A shell's centre is the mean energy of the middle 80% of its filled states, over all its element's atoms, and its marks are the means around their 10% and 90% points. Its count includes its share of the bonds, so a formally empty shell has one too.", "What a shell has below the lowest energy that is counted, as in the 2s bands of N, O and F, is left out, so its count can be short.", "Energies are from the valence-band top, and states are counted down to −12 eV, or −17 for K 3p. A shell may have gaps between its marks, so its centre is a mean and needn't be a level. Weight in a distant band can pull a mark far out, and the centre too.", "The shares of the highest filled and the lowest empty state are means over any states that are degenerate with them. Those within 0.3 eV can differ, since a flatter band nearby can outweigh that state.", "The rest of the states lies in shells that aren't named, such as most elements' outer s, or in no orbital, as between the atoms. Most metals' empty p shells aren't projected on, so their neighbours' counts and shares take in part of that weight.", "The d shell of Y is wide enough to take in part of the neighbours' states, so its weight in the filled states can be too high.", "The remaining notes are on the crystal's structure and ground state.", "The gap in r²SCAN is typically 20 to 30% too narrow, by our tests."], "structure": {"cell": {"a": 3.456, "c": 18.581}, "sites": [["K", "3a", 0, 0, 0], ["Y", "3b", 0, 0, 0.5], ["O", "6c", 0, 0, 0.2288]], "relaxed_in": "r²SCAN", "starting_structure": "a calculated one from the Materials Project"}, "values": {"filled_shells": {"K 3p": {"electrons_per_atom": 6.0, "centre_eV": -12.16, "lower_mark_eV": -12.5, "upper_mark_eV": -12.0}, "Y 4d": {"electrons_per_atom": 1.2, "centre_eV": -1.53, "lower_mark_eV": -2.2, "upper_mark_eV": -0.8}, "O 2p": {"electrons_per_atom": 5.1, "centre_eV": -1.02, "lower_mark_eV": -2.0, "upper_mark_eV": -0.2}}, "shares_within_0.3_eV_of_the_valence_band_top_percent": {"O 2p": 95, "Y 4d": 1, "the rest": 4}, "shares_within_0.3_eV_of_the_conduction_band_bottom_percent": {"Y 4d": 62, "O 2p": 7, "the rest": 31}, "shares_of_the_highest_filled_state_percent": {"O 2p": 98, "the rest": 2}, "shares_of_the_lowest_empty_state_percent": {"Y 4d": 63, "O 2p": 6, "the rest": 31}}, "ground_state": {"method": "r²SCAN", "program": "our DFT code", "energy_above_hull_meV_per_atom": 0, "magnetic_order": "none"}, "notes_on_the_results": {"notes": ["The highest energy at which K 3p holds most of the states is −11.89 eV, and the next band begins 9.25 eV above that."]}, "run_times": {"this_property": ["Our DFT code, r²SCAN single point with density of states (4 atoms, 9×9×9 k-mesh, 19×19×19 k-mesh for the density of states): 18 s on 4 vCPUs (AMD EPYC)."]}}